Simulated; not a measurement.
{"formula": "BaSeO4", "space_group": "P2_1/c", "property": "orbital make-up of the electronic states", "method": {"name": "r²SCAN, with Löwdin's projections of the states", "program": "our DFT code", "known_error": "In our tests on 61 crystals, our DFT code and VASP agreed within 0.05 eV on a centre and 1 point on a share nine times in ten, but another choice of orbitals often changes a share by 10 to 60% of itself, and typically moves a centre by 0.1 eV, or by 0.3 for an early metal's d and 0.7 for a metal's p."}, "notes": ["Our DFT code projects the states on free atoms' orbitals, made orthogonal by Löwdin's method, and our own script averages over energy, so counts and shares are approximate.", "A shell's centre is the mean energy of the middle 80% of its filled states, over all its element's atoms, and its marks are the means around their 10% and 90% points. Its count includes its share of the bonds, so a formally empty shell has one too.", "What a shell has below the lowest energy that is counted, as in the 2s bands of N, O and F, is left out, so its count can be short.", "Energies are from the valence-band top, and states are counted down to −12 eV, or −17 for Ba 5p. A shell may have gaps between its marks, so its centre is a mean and needn't be a level. Weight in a distant band can pull a mark far out, and the centre too.", "The shares of the highest filled and the lowest empty state are means over any states that are degenerate with them. Those within 0.3 eV can differ, since a flatter band nearby can outweigh that state.", "The empty d shell of Ba is projected on for the shares, and not for the counts.", "The d shell of Ba is wide enough to take in part of the neighbours' states, so its weight in the filled states can be too high.", "These states are calculated without spin–orbit coupling, which would split Ba 5p and Se 4p.", "The remaining notes are on the crystal's structure and ground state.", "The gap in r²SCAN is typically 20 to 30% too narrow, by our tests."], "caution": "Some of these results are doubtful; see the notes after them.", "values": {"filled_shells": {"Ba 5p": {"electrons_per_atom": 5.9, "centre_eV": -9.67, "lower_mark_eV": -10.1, "upper_mark_eV": -8.1}, "Se 4p": {"electrons_per_atom": 1.4, "centre_eV": -4.87, "lower_mark_eV": -5.2, "upper_mark_eV": -3.9}, "O 2p": {"electrons_per_atom": 5.0, "centre_eV": -1.82, "lower_mark_eV": -5.5, "upper_mark_eV": -0.2}}, "shares_within_0.3_eV_of_the_valence_band_top_percent": {"O 2p": 98, "Ba 5d": 1, "the rest": 1}, "shares_within_0.3_eV_of_the_conduction_band_bottom_percent": {"O 2p": 31, "Ba 5d": 2, "the rest": 68}, "shares_of_the_highest_filled_state_percent": {"O 2p": 98, "the rest": 2}, "shares_of_the_lowest_empty_state_percent": {"O 2p": 27, "Ba 5d": 1, "the rest": 71}}, "structure": {"cell": {"a": 7.165, "b": 7.687, "c": 9.114, "beta": 127.55}, "sites": [["Ba", "4e", 0.1774, 0.1618, 0.2809], ["Se", "4e", 0.3027, 0.6693, 0.1897], ["O", "4e", 0.1149, 0.6672, 0.6192], ["O", "4e", 0.2013, 0.5109, 0.2441], ["O", "4e", 0.3119, 0.6197, 0.018], ["O", "4e", 0.4272, 0.2225, 0.1359]], "relaxed_in": "r²SCAN", "starting_structure": "a calculated one from the Alexandria database"}, "ground_state": {"method": "r²SCAN", "program": "our DFT code", "energy_above_hull_meV_per_atom": 6, "magnetic_order": "none"}, "notes_on_the_results": {"notes": ["The highest energy at which Ba 5p holds most of the states is −9.52 eV, and the next band begins 0.40 eV above that.", "The rest of the states lies in shells that aren't named, such as most elements' outer s, or in no orbital, as between the atoms. At the conduction-band bottom it is so large that the named shells are a poor description. Most metals' empty p shells aren't projected on, so their neighbours' counts and shares take in part of that weight.", "The remaining notes are on the crystal's structure and ground state.", "The crystal lies 6 meV per atom above another structure of this formula, a measured one (COD 8102886) in space group Pnma."]}, "run_times": {"this_property": ["Our DFT code, r²SCAN single point with density of states, 2 runs (24 atoms, 4×4×4 k-mesh, 8×8×8 k-mesh for the density of states): 66 s each on 16 vCPUs (AMD EPYC).", "Of these, the runs added for the analysis of the shells (methods run: r²SCAN) used 18 vCPU-minutes.", "Of these, the runs added for the analysis of the band edges (methods run: r²SCAN) used 18 vCPU-minutes.", "A calculation may also rest on runs that weren't added for it."]}}